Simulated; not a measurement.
{"material": "amorphous Ga₀.₆Hf₀.₄O₁.₇ on GaN", "family": "amorphous insulators on GaN and silicon carbide", "design": {"channel": "GaN", "host": "Ga", "guest": "Hf", "share": 0.4, "nitrogen": 0}, "what": "one periodic stack of amorphous Ga₀.₆Hf₀.₄O₁.₇ and GaN(0001), with two interfaces", "formula": "Ga146Hf17H18N120O82", "method": "Quenched from the melt with the learned potential PET-MAD, and partly relaxed in r²SCAN with the channel's inner planes held. The barriers use this stack's line-up, HSE06 edges for the channel, and dielectric-dependent PBE0 edges for the vibrating glass. The channel is two mirrored halves, whose backs are capped with hydrogen and face each other across a gap.", "check_against_measurements": {"summary": "Barriers for holes were compared with 18 photoemission values from three groups, mostly of simple oxides on GaN. A change of insulator within one group's values was 0.63 eV off, against 1.03 eV for predicting no change, but among the metal oxides alone it was hardly better than predicting no change. Barriers for electrons failed the same check (1.6 eV off, no better than no change), and oxynitrides, the interface's own dipole and the other properties are unchecked.", "properties": {"barrier for holes": {"bar": "missed, with an error in a change of 0.63 eV, where 0.5 was allowed and predicting no change gives 1.03", "least_change_taken_as_resolved": "0.65 eV"}}, "failed": {"barrier for electrons": "an error in a change of 1.63 eV, against a bar of 0.50 and 1.60 for predicting no change"}}, "known_limit": "Against 12 measured cases on GaN and SiC, ten of this method's conduction edges were within about 0.8 eV, as often high as low. MgO's was about 3 eV too low, and that of an oxide of Al and Ti 1.5 eV too high. So a change in the barrier for electrons between insulators was no better than predicting none.", "caveats": ["By our own rule, a cell is partly crystallised if its cations' strongest Bragg peak is over half a perfect crystal's. Glassy ones have 0.15 to 0.4 of it, and some lie between.", "The hybrid's gaps of these glasses can miss those of real films by about 2 eV either way. Silica's is 9.9 eV against a measured 8.9 (Afanas'ev and Stesmans, 2000), and MgO's barriers on GaN are 2.3 eV for holes and 0.1 for electrons, against a measured 1.2 and 2.8 (Supardan and colleagues, 2019)."], "against_photoemission": "This very pair wasn't compared. In the check's Ga₂O₃ on GaN, the insulator's conduction edge over the channel's valence edge is 0.38 eV below one group's measured value, and the barrier for holes is within 0.1 eV of one group's measured value. This design may miss by another amount.", "quench_ps": 13.8, "partly_crystallised": false, "strongest_bragg_peak_of_the_cations": 0.235, "barriers_ev": {"electrons": 1.203, "holes": 0.972}, "r2scan_gap_at_one_k_point_ev": 2.369, "largest_force_left_ev_angstrom": 0.085, "structure_from_learned_potential": {"lattice_angstrom": [[9.567, 5.524, 0.0], [-9.567, 5.524, 0.0], [0.0, 0.0, 46.174]], "sites_fractional": [["Ga", 0.9978, 0.4999, 0.6058], ["Ga", 0.1638, 0.8292, 0.6073], ["Ga", 0.0051, 0.0011, 0.6065], ["Ga", 0.1673, 0.3302, 0.6059], ["Ga", 0.3312, 0.6627, 0.6089], ["Ga", 0.332, 0.1621, 0.6083], ["Ga", 0.5045, 0.5025, 0.6091], ["Ga", 0.6613, 0.8326, 0.6056], ["Ga", 0.4936, 0.9958, 0.6078], ["Ga", 0.6654, 0.3306, 0.6081], ["Ga", 0.8324, 0.6699, 0.6079], ["Ga", 0.8309, 0.1632, 0.606], ["N", 0.1669, 0.6641, 0.5937], ["N", 0.3299, 0.9965, 0.5933], ["N", 0.169, 0.166, 0.5928], ["N", 0.3354, 0.4988, 0.5943], ["N", 0.4943, 0.83, 0.5933], ["N", 0.4977, 0.3323, 0.595], ["N", 0.667, 0.6682, 0.5936], ["N", 0.834, 0.9973, 0.5934], ["N", 0.663, 0.161, 0.5938], ["N", 0.8304, 0.5005, 0.594], ["N", 0.9999, 0.8326, 0.5934], ["N", 0.9986, 0.3324, 0.5934], ["Ga", 0.1675, 0.6668, 0.5514], ["Ga", 0.3329, 0.9997, 0.5514], ["Ga", 0.1674, 0.1665, 0.551], ["Ga", 0.3344, 0.5006, 0.5518], ["Ga", 0.4987, 0.8329, 0.5513], ["Ga", 0.4991, 0.3332, 0.5522], ["Ga", 0.6667, 0.6665, 0.5513], ["Ga", 0.8337, 0.9995, 0.5511], ["Ga", 0.6656, 0.1656, 0.5515], ["Ga", 0.8324, 0.5, 0.5515], ["Ga", 0.0, 0.8331, 0.5513], ["Ga", 1.0, 0.3333, 0.551], ["N", 0.0, 0.5, 0.5375], ["N", 0.1667, 0.8333, 0.5375], ["N", 0.0, 0.0, 0.5375], ["N", 0.1667, 0.3333, 0.5375], ["N", 0.3333, 0.6667, 0.5375], ["N", 0.3333, 0.1667, 0.5375], ["N", 0.5, 0.5, 0.5375], ["N", 0.6667, 0.8333, 0.5375], ["N", 0.5, 0.0, 0.5375], ["N", 0.6667, 0.3333, 0.5375], ["N", 0.8333, 0.6667, 0.5375], ["N", 0.8333, 0.1667, 0.5375], ["Ga", 0.0, 0.5, 0.4952], ["Ga", 0.1667, 0.8333, 0.4952], ["Ga", 0.0, 0.0, 0.4952], ["Ga", 0.1667, 0.3333, 0.4952], ["Ga", 0.3333, 0.6667, 0.4952], ["Ga", 0.3333, 0.1667, 0.4952], ["Ga", 0.5, 0.5, 0.4952], ["Ga", 0.6667, 0.8333, 0.4952], ["Ga", 0.5, 0.0, 0.4952], ["Ga", 0.6667, 0.3333, 0.4952], ["Ga", 0.8333, 0.6667, 0.4952], ["Ga", 0.8333, 0.1667, 0.4952], ["N", 0.1667, 0.6667, 0.4813], ["N", 0.3333, 1.0, 0.4813], ["N", 0.1667, 0.1667, 0.4813], ["N", 0.3333, 0.5, 0.4813], ["N", 0.5, 0.8333, 0.4813], ["N", 0.5, 0.3333, 0.4813], ["N", 0.6667, 0.6667, 0.4813], ["N", 0.8333, 1.0, 0.4813], ["N", 0.6667, 0.1667, 0.4813], ["N", 0.8333, 0.5, 0.4813], ["N", 0.0, 0.8333, 0.4813], ["N", 1.0, 0.3333, 0.4813], ["Ga", 0.1667, 0.6667, 0.4389], ["Ga", 0.3333, 1.0, 0.4389], ["Ga", 0.1667, 0.1667, 0.4389], ["Ga", 0.3333, 0.5, 0.4389], ["Ga", 0.5, 0.8333, 0.4389], ["Ga", 0.5, 0.3333, 0.4389], ["Ga", 0.6667, 0.6667, 0.4389], ["Ga", 0.8333, 1.0, 0.4389], ["Ga", 0.6667, 0.1667, 0.4389], ["Ga", 0.8333, 0.5, 0.4389], ["Ga", 0.0, 0.8333, 0.4389], ["Ga", 1.0, 0.3333, 0.4389], ["N", 0.0, 0.5, 0.425], ["N", 0.1667, 0.8333, 0.425], ["N", 0.0, 0.0, 0.425], ["N", 0.1667, 0.3333, 0.425], ["N", 0.3333, 0.6667, 0.425], ["N", 0.3333, 0.1667, 0.425], ["N", 0.5, 0.5, 0.425], ["N", 0.6667, 0.8333, 0.425], ["N", 0.5, 0.0, 0.425], ["N", 0.6667, 0.3333, 0.425], ["N", 0.8333, 0.6667, 0.425], ["N", 0.8333, 0.1667, 0.425], ["Ga", 0.0, 0.5, 0.3827], ["Ga", 0.1667, 0.8333, 0.3827], ["Ga", 0.0, 0.0, 0.3827], ["Ga", 0.1667, 0.3333, 0.3827], ["Ga", 0.3333, 0.6667, 0.3827], ["Ga", 0.3333, 0.1667, 0.3827], ["Ga", 0.5, 0.5, 0.3827], ["Ga", 0.6667, 0.8333, 0.3827], ["Ga", 0.5, 0.0, 0.3827], ["Ga", 0.6667, 0.3333, 0.3827], ["Ga", 0.8333, 0.6667, 0.3827], ["Ga", 0.8333, 0.1667, 0.3827], ["N", 0.1667, 0.6667, 0.3688], ["N", 0.3333, 1.0, 0.3688], ["N", 0.1667, 0.1667, 0.3688], ["N", 0.3333, 0.5, 0.3688], ["N", 0.5, 0.8333, 0.3688], ["N", 0.5, 0.3333, 0.3688], ["N", 0.6667, 0.6667, 0.3688], ["N", 0.8333, 1.0, 0.3688], ["N", 0.6667, 0.1667, 0.3688], ["N", 0.8333, 0.5, 0.3688], ["N", 0.0, 0.8333, 0.3688], ["N", 1.0, 0.3333, 0.3688], ["H", 0.3333, 1.0, 0.3467], ["H", 0.1667, 0.1667, 0.3467], ["H", 0.3333, 0.5, 0.3467], ["H", 0.5, 0.8333, 0.3467], ["H", 0.6667, 0.6667, 0.3467], ["H", 0.6667, 0.1667, 0.3467], ["H", 0.8333, 0.5, 0.3467], ["H", 0.0, 0.8333, 0.3467], ["H", 1.0, 0.3333, 0.3467], ["Ga", 0.0074, 0.5036, 0.9979], ["Ga", 0.1651, 0.8286, 0.002], ["Ga", 0.0026, 0.0021, 0.9994], ["Ga", 0.1673, 0.3342, 0.0001], ["Ga", 0.3422, 0.6664, 0.9975], ["Ga", 0.3331, 0.1627, 0.0021], ["Ga", 0.5022, 0.4956, 0.0005], ["Ga", 0.6689, 0.8294, 0.001], ["Ga", 0.5009, 0.9972, 0.0], ["Ga", 0.6683, 0.3296, 0.004], ["Ga", 0.8357, 0.6636, 0.9984], ["Ga", 0.8282, 0.159, 0.0002], ["N", 0.1743, 0.6652, 0.0136], ["N", 0.3331, 0.9956, 0.0147], ["N", 0.1666, 0.1672, 0.0142], ["N", 0.3361, 0.498, 0.0135], ["N", 0.504, 0.8331, 0.0137], ["N", 0.4994, 0.3301, 0.0148], ["N", 0.6696, 0.6622, 0.0139], ["N", 0.8351, 0.997, 0.0142], ["N", 0.6659, 0.1619, 0.0152], ["N", 0.8395, 0.5003, 0.0136], ["N", 0.9977, 0.8325, 0.0132], ["N", 0.9966, 0.3307, 0.0122], ["Ga", 0.1682, 0.6659, 0.0558], ["Ga", 0.3337, 0.9993, 0.0566], ["Ga", 0.1662, 0.1668, 0.0563], ["Ga", 0.3339, 0.5003, 0.0559], ["Ga", 0.5001, 0.8331, 0.0559], ["Ga", 0.4995, 0.3333, 0.0569], ["Ga", 0.6676, 0.6661, 0.0561], ["Ga", 0.8338, 0.9996, 0.0563], ["Ga", 0.6665, 0.1652, 0.0569], ["Ga", 0.8356, 0.5014, 0.0561], ["Ga", 0.9991, 0.8333, 0.056], ["Ga", 0.9993, 0.3333, 0.0555], ["N", 0.0, 0.5, 0.0701], ["N", 0.1667, 0.8333, 0.0701], ["N", 0.0, 0.0, 0.0701], ["N", 0.1667, 0.3333, 0.0701], ["N", 0.3333, 0.6667, 0.0701], ["N", 0.3333, 0.1667, 0.0701], ["N", 0.5, 0.5, 0.0701], ["N", 0.6667, 0.8333, 0.0701], ["N", 0.5, 0.0, 0.0701], ["N", 0.6667, 0.3333, 0.0701], ["N", 0.8333, 0.6667, 0.0701], ["N", 0.8333, 0.1667, 0.0701], ["Ga", 0.0, 0.5, 0.1125], ["Ga", 0.1667, 0.8333, 0.1125], ["Ga", 0.0, 0.0, 0.1125], ["Ga", 0.1667, 0.3333, 0.1125], ["Ga", 0.3333, 0.6667, 0.1125], ["Ga", 0.3333, 0.1667, 0.1125], ["Ga", 0.5, 0.5, 0.1125], ["Ga", 0.6667, 0.8333, 0.1125], ["Ga", 0.5, 0.0, 0.1125], ["Ga", 0.6667, 0.3333, 0.1125], ["Ga", 0.8333, 0.6667, 0.1125], ["Ga", 0.8333, 0.1667, 0.1125], ["N", 0.1667, 0.6667, 0.1264], ["N", 0.3333, 1.0, 0.1264], ["N", 0.1667, 0.1667, 0.1264], ["N", 0.3333, 0.5, 0.1264], ["N", 0.5, 0.8333, 0.1264], ["N", 0.5, 0.3333, 0.1264], ["N", 0.6667, 0.6667, 0.1264], ["N", 0.8333, 1.0, 0.1264], ["N", 0.6667, 0.1667, 0.1264], ["N", 0.8333, 0.5, 0.1264], ["N", 0.0, 0.8333, 0.1264], ["N", 1.0, 0.3333, 0.1264], ["Ga", 0.1667, 0.6667, 0.1687], ["Ga", 0.3333, 1.0, 0.1687], ["Ga", 0.1667, 0.1667, 0.1687], ["Ga", 0.3333, 0.5, 0.1687], ["Ga", 0.5, 0.8333, 0.1687], ["Ga", 0.5, 0.3333, 0.1687], ["Ga", 0.6667, 0.6667, 0.1687], ["Ga", 0.8333, 1.0, 0.1687], ["Ga", 0.6667, 0.1667, 0.1687], ["Ga", 0.8333, 0.5, 0.1687], ["Ga", 0.0, 0.8333, 0.1687], ["Ga", 1.0, 0.3333, 0.1687], ["N", 0.0, 0.5, 0.1826], ["N", 0.1667, 0.8333, 0.1826], ["N", 0.0, 0.0, 0.1826], ["N", 0.1667, 0.3333, 0.1826], ["N", 0.3333, 0.6667, 0.1826], ["N", 0.3333, 0.1667, 0.1826], ["N", 0.5, 0.5, 0.1826], ["N", 0.6667, 0.8333, 0.1826], ["N", 0.5, 0.0, 0.1826], ["N", 0.6667, 0.3333, 0.1826], ["N", 0.8333, 0.6667, 0.1826], ["N", 0.8333, 0.1667, 0.1826], ["Ga", 0.0, 0.5, 0.225], ["Ga", 0.1667, 0.8333, 0.225], ["Ga", 0.0, 0.0, 0.225], ["Ga", 0.1667, 0.3333, 0.225], ["Ga", 0.3333, 0.6667, 0.225], ["Ga", 0.3333, 0.1667, 0.225], ["Ga", 0.5, 0.5, 0.225], ["Ga", 0.6667, 0.8333, 0.225], ["Ga", 0.5, 0.0, 0.225], ["Ga", 0.6667, 0.3333, 0.225], ["Ga", 0.8333, 0.6667, 0.225], ["Ga", 0.8333, 0.1667, 0.225], ["N", 0.1667, 0.6667, 0.2389], ["N", 0.3333, 1.0, 0.2389], ["N", 0.1667, 0.1667, 0.2389], ["N", 0.3333, 0.5, 0.2389], ["N", 0.5, 0.8333, 0.2389], ["N", 0.5, 0.3333, 0.2389], ["N", 0.6667, 0.6667, 0.2389], ["N", 0.8333, 1.0, 0.2389], ["N", 0.6667, 0.1667, 0.2389], ["N", 0.8333, 0.5, 0.2389], ["N", 0.0, 0.8333, 0.2389], ["N", 1.0, 0.3333, 0.2389], ["H", 0.3333, 1.0, 0.2609], ["H", 0.1667, 0.1667, 0.2609], ["H", 0.3333, 0.5, 0.2609], ["H", 0.5, 0.8333, 0.2609], ["H", 0.6667, 0.6667, 0.2609], ["H", 0.6667, 0.1667, 0.2609], ["H", 0.8333, 0.5, 0.2609], ["H", 0.0, 0.8333, 0.2609], ["H", 1.0, 0.3333, 0.2609], ["O", 0.2008, 0.3626, 0.7928], ["Hf", 0.9256, 0.5012, 0.7268], ["O", 0.7386, 0.9765, 0.7507], ["O", 0.3579, 0.3099, 0.909], ["O", 0.8106, 0.412, 0.8531], ["Ga", 0.6737, 0.4764, 0.9444], ["O", 0.1853, 0.0341, 0.9137], ["Ga", 0.8221, 0.9828, 0.9444], ["O", 0.1651, 0.8421, 0.8377], ["O", 0.6875, 0.8133, 0.9608], ["Ga", 0.7058, 0.3396, 0.6808], ["O", 0.0127, 0.5377, 0.9017], ["O", 0.0531, 0.5433, 0.9585], ["O", 0.1486, 0.9806, 0.7554], ["Ga", 0.9804, 0.6506, 0.6657], ["Ga", 0.5688, 0.0256, 0.7957], ["Ga", 0.2744, 0.4913, 0.8234], ["O", 0.9974, 0.0337, 0.959], ["O", 0.1921, 0.9927, 0.696], ["Ga", 0.9388, 0.4534, 0.8236], ["O", 0.8805, 0.3093, 0.9274], ["O", 0.2678, 0.1394, 0.8096], ["Hf", 0.815, 0.6062, 0.7794], ["Hf", 0.0193, 0.6808, 0.9304], ["O", 0.6494, 0.9215, 0.8061], ["O", 0.6523, 0.0066, 0.698], ["Ga", 0.6342, 0.355, 0.8368], ["Hf", 0.4475, 0.3246, 0.7184], ["Ga", 0.0724, 0.2028, 0.8692], ["O", 0.0086, 0.0182, 0.6469], ["Hf", 0.4931, 0.833, 0.6746], ["O", 0.1654, 0.3404, 0.9599], ["Hf", 0.6677, 0.1847, 0.9356], ["O", 0.8906, 0.1208, 0.8537], ["Ga", 0.7245, 0.032, 0.8756], ["O", 0.3444, 0.6539, 0.6491], ["O", 0.7652, 0.8048, 0.8514], ["O", 0.7481, 0.7345, 0.7809], ["O", 0.588, 0.5171, 0.7142], ["O", 0.6402, 0.2917, 0.6458], ["O", 0.8006, 0.8629, 0.692], ["O", 0.8604, 0.3338, 0.6969], ["O", 0.4963, 0.6684, 0.6916], ["O", 0.8538, 0.1595, 0.6463], ["O", 0.9703, 0.6166, 0.8035], ["O", 0.565, 0.186, 0.814], ["Hf", 0.1857, 0.1902, 0.9355], ["Hf", 0.2069, 0.7313, 0.8063], ["Ga", 0.9084, 0.9689, 0.8374], ["O", 0.2333, 0.2414, 0.7258], ["O", 0.7509, 0.4231, 0.7527], ["O", 0.3547, 0.3336, 0.6799], ["Hf", 0.1956, 0.1597, 0.7731], ["O", 0.1433, 0.8023, 0.6473], ["Ga", 0.5305, 0.7748, 0.8336], ["O", 0.6594, 0.4438, 0.8022], ["O", 0.3032, 0.1376, 0.9628], ["O", 0.2134, 0.7566, 0.7632], ["O", 0.0375, 0.4219, 0.7456], ["O", 0.6591, 0.8638, 0.6459], ["O", 0.9497, 0.6855, 0.7448], ["O", 0.8022, 0.5313, 0.6903], ["Ga", 0.7704, 0.7761, 0.8905], ["Ga", 0.1054, 0.3099, 0.7259], ["O", 0.5595, 0.8934, 0.8633], ["O", 0.0226, 0.1824, 0.7563], ["Hf", 0.3108, 0.9799, 0.9385], ["O", 0.9334, 0.7635, 0.8994], ["O", 0.8406, 0.6843, 0.6481], ["O", 0.1271, 0.5351, 0.8285], ["O", 0.66, 0.3215, 0.9644], ["Ga", 0.8117, 0.0072, 0.7164], ["O", 0.0617, 0.0288, 0.8623], ["Hf", 0.1359, 0.9042, 0.8766], ["O", 0.4895, 0.0111, 0.9603], ["Hf", 0.1511, 0.8328, 0.7328], ["O", 0.8758, 0.3005, 0.8007], ["O", 0.5341, 0.5058, 0.9598], ["O", 0.2028, 0.8171, 0.909], ["Hf", 0.4027, 0.4802, 0.8825], ["O", 0.5915, 0.6402, 0.9062], ["O", 0.3782, 0.9065, 0.7029], ["Ga", 0.7863, 0.9129, 0.7816], ["O", 0.6904, 0.3957, 0.9115], ["O", 0.3652, 0.6866, 0.8099], ["O", 0.0732, 0.6664, 0.7007], ["O", 0.7668, 0.0992, 0.9619], ["O", 0.1627, 0.3239, 0.646], ["Ga", 0.592, 0.2846, 0.7759], ["O", 0.4272, 0.2683, 0.7604], ["Ga", 0.5272, 0.6616, 0.9429], ["Hf", 0.1732, 0.1472, 0.6771], ["O", 0.7041, 0.174, 0.8907], ["O", 0.1473, 0.8262, 0.9622], ["O", 0.841, 0.6325, 0.9573], ["O", 0.5194, 0.3668, 0.863], ["O", 0.3846, 0.93, 0.8067], ["O", 0.4431, 0.9514, 0.6468], ["O", 0.1724, 0.4347, 0.6941], ["O", 0.281, 0.5205, 0.9064], ["Ga", 0.3508, 0.5031, 0.6705], ["O", 0.4575, 0.5863, 0.8448], ["O", 0.2275, 0.3578, 0.8557], ["O", 0.07, 0.2383, 0.9081], ["O", 0.9572, 0.0106, 0.8], ["O", 0.5326, 0.5436, 0.6485], ["O", 0.3383, 0.066, 0.8659], ["Ga", 0.8391, 0.9886, 0.6598], ["O", 0.5516, 0.2225, 0.7051], ["O", 0.5736, 0.1092, 0.7595], ["O", 0.9789, 0.1503, 0.6955], ["O", 0.2895, 0.1078, 0.6467], ["O", 0.7867, 0.9455, 0.9057], ["O", 0.3816, 0.6676, 0.9591], ["Ga", 0.2917, 0.9546, 0.6671], ["Hf", 0.677, 0.6447, 0.6809], ["Ga", 0.8326, 0.3807, 0.8925], ["O", 0.9892, 0.4951, 0.6467], ["Ga", 0.4418, 0.2222, 0.8888], ["O", 0.4775, 0.1275, 0.9163], ["Hf", 0.0016, 0.3383, 0.6673], ["Ga", 0.0202, 0.3142, 0.7808], ["Hf", 0.0957, 0.4298, 0.9278], ["Ga", 0.3393, 0.0453, 0.8265], ["Ga", 0.5434, 0.0584, 0.7207]]}, "structure_after_r2scan": {"lattice_angstrom": [[9.567, 5.524, 0.0], [-9.567, 5.524, 0.0], [0.0, 0.0, 46.174]], "sites_fractional": [["Ga", 0.0004, 0.5033, 0.6066], ["Ga", 0.1678, 0.834, 0.6073], ["Ga", 0.0043, 0.0017, 0.6055], ["Ga", 0.1696, 0.334, 0.6066], ["Ga", 0.3351, 0.667, 0.6096], ["Ga", 0.335, 0.1649, 0.6074], ["Ga", 0.5057, 0.5046, 0.6106], ["Ga", 0.6655, 0.8372, 0.6063], ["Ga", 0.4967, 0.998, 0.6075], ["Ga", 0.6678, 0.3322, 0.6087], ["Ga", 0.8337, 0.6718, 0.608], ["Ga", 0.8332, 0.1663, 0.6064], ["N", 0.1696, 0.6674, 0.5941], ["N", 0.3327, 0.9994, 0.5929], ["N", 0.1706, 0.1691, 0.593], ["N", 0.3378, 0.5017, 0.5948], ["N", 0.4978, 0.8323, 0.5934], ["N", 0.5012, 0.3358, 0.5953], ["N", 0.6674, 0.6701, 0.5943], ["N", 0.8355, 0.0007, 0.5929], ["N", 0.6654, 0.1637, 0.5938], ["N", 0.8326, 0.5025, 0.5943], ["N", 0.0018, 0.8338, 0.5931], ["N", 0.0016, 0.3361, 0.5938], ["Ga", 0.1679, 0.6671, 0.5518], ["Ga", 0.3332, 0.9999, 0.5512], ["Ga", 0.1677, 0.1673, 0.5511], ["Ga", 0.3349, 0.501, 0.5523], ["Ga", 0.4991, 0.833, 0.5515], ["Ga", 0.5001, 0.3342, 0.5524], ["Ga", 0.6665, 0.6667, 0.5518], ["Ga", 0.8334, 0.9999, 0.551], ["Ga", 0.666, 0.166, 0.5516], ["Ga", 0.8328, 0.5003, 0.5518], ["Ga", 0.0002, 0.8329, 0.5512], ["Ga", 0.0004, 0.3339, 0.5514], ["N", 0.0, 0.5, 0.5375], ["N", 0.1667, 0.8333, 0.5375], ["N", 0.0, 0.0, 0.5375], ["N", 0.1667, 0.3333, 0.5375], ["N", 0.3333, 0.6667, 0.5375], ["N", 0.3333, 0.1667, 0.5375], ["N", 0.5, 0.5, 0.5375], ["N", 0.6667, 0.8333, 0.5375], ["N", 0.5, 0.0, 0.5375], ["N", 0.6667, 0.3333, 0.5375], ["N", 0.8333, 0.6667, 0.5375], ["N", 0.8333, 0.1667, 0.5375], ["Ga", 0.0, 0.5, 0.4952], ["Ga", 0.1667, 0.8333, 0.4952], ["Ga", 0.0, 0.0, 0.4952], ["Ga", 0.1667, 0.3333, 0.4952], ["Ga", 0.3333, 0.6667, 0.4952], ["Ga", 0.3333, 0.1667, 0.4952], ["Ga", 0.5, 0.5, 0.4952], ["Ga", 0.6667, 0.8333, 0.4952], ["Ga", 0.5, 0.0, 0.4952], ["Ga", 0.6667, 0.3333, 0.4952], ["Ga", 0.8333, 0.6667, 0.4952], ["Ga", 0.8333, 0.1667, 0.4952], ["N", 0.1667, 0.6667, 0.4813], ["N", 0.3333, 1.0, 0.4813], ["N", 0.1667, 0.1667, 0.4813], ["N", 0.3333, 0.5, 0.4813], ["N", 0.5, 0.8333, 0.4813], ["N", 0.5, 0.3333, 0.4813], ["N", 0.6667, 0.6667, 0.4813], ["N", 0.8333, 1.0, 0.4813], ["N", 0.6667, 0.1667, 0.4813], ["N", 0.8333, 0.5, 0.4813], ["N", 0.0, 0.8333, 0.4813], ["N", 1.0, 0.3333, 0.4813], ["Ga", 0.1667, 0.6667, 0.4389], ["Ga", 0.3333, 1.0, 0.4389], ["Ga", 0.1667, 0.1667, 0.4389], ["Ga", 0.3333, 0.5, 0.4389], ["Ga", 0.5, 0.8333, 0.4389], ["Ga", 0.5, 0.3333, 0.4389], ["Ga", 0.6667, 0.6667, 0.4389], ["Ga", 0.8333, 1.0, 0.4389], ["Ga", 0.6667, 0.1667, 0.4389], ["Ga", 0.8333, 0.5, 0.4389], ["Ga", 0.0, 0.8333, 0.4389], ["Ga", 1.0, 0.3333, 0.4389], ["N", 0.0, 0.5, 0.425], ["N", 0.1667, 0.8333, 0.425], ["N", 0.0, 0.0, 0.425], ["N", 0.1667, 0.3333, 0.425], ["N", 0.3333, 0.6667, 0.425], ["N", 0.3333, 0.1667, 0.425], ["N", 0.5, 0.5, 0.425], ["N", 0.6667, 0.8333, 0.425], ["N", 0.5, 0.0, 0.425], ["N", 0.6667, 0.3333, 0.425], ["N", 0.8333, 0.6667, 0.425], ["N", 0.8333, 0.1667, 0.425], ["Ga", 0.0, 0.5, 0.3827], ["Ga", 0.1667, 0.8333, 0.3827], ["Ga", 0.0, 0.0, 0.3827], ["Ga", 0.1667, 0.3333, 0.3827], ["Ga", 0.3333, 0.6667, 0.3827], ["Ga", 0.3333, 0.1667, 0.3827], ["Ga", 0.5, 0.5, 0.3827], ["Ga", 0.6667, 0.8333, 0.3827], ["Ga", 0.5, 0.0, 0.3827], ["Ga", 0.6667, 0.3333, 0.3827], ["Ga", 0.8333, 0.6667, 0.3827], ["Ga", 0.8333, 0.1667, 0.3827], ["N", 0.1667, 0.6667, 0.3688], ["N", 0.3333, 1.0, 0.3688], ["N", 0.1667, 0.1667, 0.3688], ["N", 0.3333, 0.5, 0.3688], ["N", 0.5, 0.8333, 0.3688], ["N", 0.5, 0.3333, 0.3688], ["N", 0.6667, 0.6667, 0.3688], ["N", 0.8333, 1.0, 0.3688], ["N", 0.6667, 0.1667, 0.3688], ["N", 0.8333, 0.5, 0.3688], ["N", 0.0, 0.8333, 0.3688], ["N", 1.0, 0.3333, 0.3688], ["H", 0.3333, 1.0, 0.3467], ["H", 0.1667, 0.1667, 0.3467], ["H", 0.3333, 0.5, 0.3467], ["H", 0.5, 0.8333, 0.3467], ["H", 0.6667, 0.6667, 0.3467], ["H", 0.6667, 0.1667, 0.3467], ["H", 0.8333, 0.5, 0.3467], ["H", 0.0, 0.8333, 0.3467], ["H", 1.0, 0.3333, 0.3467], ["Ga", 0.0045, 0.5054, 0.9981], ["Ga", 0.1629, 0.8303, 0.0016], ["Ga", 0.9988, 0.0033, 0.9992], ["Ga", 0.1642, 0.3362, 0.0001], ["Ga", 0.339, 0.6678, 0.9977], ["Ga", 0.3298, 0.1642, 0.0017], ["Ga", 0.4995, 0.4974, 0.0005], ["Ga", 0.666, 0.8305, 0.0008], ["Ga", 0.498, 0.9988, 0.9994], ["Ga", 0.6658, 0.3314, 0.0037], ["Ga", 0.8329, 0.665, 0.9985], ["Ga", 0.8247, 0.1604, 1.0], ["N", 0.1718, 0.667, 0.0136], ["N", 0.3309, 0.9976, 0.0144], ["N", 0.1634, 0.1685, 0.0141], ["N", 0.3338, 0.4993, 0.0136], ["N", 0.5017, 0.835, 0.0136], ["N", 0.4968, 0.3314, 0.0147], ["N", 0.6674, 0.6638, 0.0139], ["N", 0.832, 0.9985, 0.0141], ["N", 0.6628, 0.1634, 0.015], ["N", 0.8369, 0.5018, 0.0137], ["N", 0.9954, 0.834, 0.0131], ["N", 0.9936, 0.3321, 0.0123], ["Ga", 0.168, 0.6664, 0.0558], ["Ga", 0.3335, 0.9996, 0.0564], ["Ga", 0.1657, 0.1669, 0.0562], ["Ga", 0.3335, 0.5003, 0.0559], ["Ga", 0.4998, 0.8335, 0.0558], ["Ga", 0.499, 0.3334, 0.0568], ["Ga", 0.6673, 0.6663, 0.0561], ["Ga", 0.8333, 0.9998, 0.0562], ["Ga", 0.666, 0.1653, 0.0567], ["Ga", 0.8352, 0.5014, 0.056], ["Ga", 0.9987, 0.8335, 0.0558], ["Ga", 0.9987, 0.3334, 0.0554], ["N", 0.0, 0.5, 0.0701], ["N", 0.1667, 0.8333, 0.0701], ["N", 0.0, 0.0, 0.0701], ["N", 0.1667, 0.3333, 0.0701], ["N", 0.3333, 0.6667, 0.0701], ["N", 0.3333, 0.1667, 0.0701], ["N", 0.5, 0.5, 0.0701], ["N", 0.6667, 0.8333, 0.0701], ["N", 0.5, 0.0, 0.0701], ["N", 0.6667, 0.3333, 0.0701], ["N", 0.8333, 0.6667, 0.0701], ["N", 0.8333, 0.1667, 0.0701], ["Ga", 0.0, 0.5, 0.1125], ["Ga", 0.1667, 0.8333, 0.1125], ["Ga", 0.0, 0.0, 0.1125], ["Ga", 0.1667, 0.3333, 0.1125], ["Ga", 0.3333, 0.6667, 0.1125], ["Ga", 0.3333, 0.1667, 0.1125], ["Ga", 0.5, 0.5, 0.1125], ["Ga", 0.6667, 0.8333, 0.1125], ["Ga", 0.5, 0.0, 0.1125], ["Ga", 0.6667, 0.3333, 0.1125], ["Ga", 0.8333, 0.6667, 0.1125], ["Ga", 0.8333, 0.1667, 0.1125], ["N", 0.1667, 0.6667, 0.1264], ["N", 0.3333, 1.0, 0.1264], ["N", 0.1667, 0.1667, 0.1264], ["N", 0.3333, 0.5, 0.1264], ["N", 0.5, 0.8333, 0.1264], ["N", 0.5, 0.3333, 0.1264], ["N", 0.6667, 0.6667, 0.1264], ["N", 0.8333, 1.0, 0.1264], ["N", 0.6667, 0.1667, 0.1264], ["N", 0.8333, 0.5, 0.1264], ["N", 0.0, 0.8333, 0.1264], ["N", 1.0, 0.3333, 0.1264], ["Ga", 0.1667, 0.6667, 0.1687], ["Ga", 0.3333, 1.0, 0.1687], ["Ga", 0.1667, 0.1667, 0.1687], ["Ga", 0.3333, 0.5, 0.1687], ["Ga", 0.5, 0.8333, 0.1687], ["Ga", 0.5, 0.3333, 0.1687], ["Ga", 0.6667, 0.6667, 0.1687], ["Ga", 0.8333, 1.0, 0.1687], ["Ga", 0.6667, 0.1667, 0.1687], ["Ga", 0.8333, 0.5, 0.1687], ["Ga", 0.0, 0.8333, 0.1687], ["Ga", 1.0, 0.3333, 0.1687], ["N", 0.0, 0.5, 0.1826], ["N", 0.1667, 0.8333, 0.1826], ["N", 0.0, 0.0, 0.1826], ["N", 0.1667, 0.3333, 0.1826], ["N", 0.3333, 0.6667, 0.1826], ["N", 0.3333, 0.1667, 0.1826], ["N", 0.5, 0.5, 0.1826], ["N", 0.6667, 0.8333, 0.1826], ["N", 0.5, 0.0, 0.1826], ["N", 0.6667, 0.3333, 0.1826], ["N", 0.8333, 0.6667, 0.1826], ["N", 0.8333, 0.1667, 0.1826], ["Ga", 0.0, 0.5, 0.225], ["Ga", 0.1667, 0.8333, 0.225], ["Ga", 0.0, 0.0, 0.225], ["Ga", 0.1667, 0.3333, 0.225], ["Ga", 0.3333, 0.6667, 0.225], ["Ga", 0.3333, 0.1667, 0.225], ["Ga", 0.5, 0.5, 0.225], ["Ga", 0.6667, 0.8333, 0.225], ["Ga", 0.5, 0.0, 0.225], ["Ga", 0.6667, 0.3333, 0.225], ["Ga", 0.8333, 0.6667, 0.225], ["Ga", 0.8333, 0.1667, 0.225], ["N", 0.1667, 0.6667, 0.2389], ["N", 0.3333, 1.0, 0.2389], ["N", 0.1667, 0.1667, 0.2389], ["N", 0.3333, 0.5, 0.2389], ["N", 0.5, 0.8333, 0.2389], ["N", 0.5, 0.3333, 0.2389], ["N", 0.6667, 0.6667, 0.2389], ["N", 0.8333, 1.0, 0.2389], ["N", 0.6667, 0.1667, 0.2389], ["N", 0.8333, 0.5, 0.2389], ["N", 0.0, 0.8333, 0.2389], ["N", 1.0, 0.3333, 0.2389], ["H", 0.3333, 1.0, 0.2609], ["H", 0.1667, 0.1667, 0.2609], ["H", 0.3333, 0.5, 0.2609], ["H", 0.5, 0.8333, 0.2609], ["H", 0.6667, 0.6667, 0.2609], ["H", 0.6667, 0.1667, 0.2609], ["H", 0.8333, 0.5, 0.2609], ["H", 0.0, 0.8333, 0.2609], ["H", 1.0, 0.3333, 0.2609], ["O", 0.1274, 0.3408, 0.7961], ["Hf", 0.9295, 0.5291, 0.7252], ["O", 0.7201, 0.9374, 0.7469], ["O", 0.342, 0.3145, 0.9083], ["O", 0.7923, 0.4159, 0.8536], ["Ga", 0.6675, 0.4793, 0.9443], ["O", 0.1763, 0.0392, 0.9132], ["Ga", 0.813, 0.986, 0.944], ["O", 0.1302, 0.8272, 0.8389], ["O", 0.6807, 0.8154, 0.9606], ["Ga", 0.7042, 0.3466, 0.6824], ["O", 0.0009, 0.5405, 0.9018], ["O", 0.0447, 0.5449, 0.9587], ["O", 0.0816, 0.0065, 0.7498], ["Ga", 0.9875, 0.6668, 0.6645], ["Ga", 0.5409, 0.0201, 0.7957], ["Ga", 0.2306, 0.488, 0.8241], ["O", 0.988, 0.0345, 0.959], ["O", 0.2023, 0.0116, 0.6966], ["Ga", 0.9045, 0.4662, 0.8214], ["O", 0.8673, 0.3125, 0.9273], ["O", 0.2408, 0.136, 0.8059], ["Hf", 0.7938, 0.6143, 0.7772], ["Hf", 0.0112, 0.6853, 0.93], ["O", 0.6189, 0.9147, 0.8057], ["O", 0.6743, 0.0305, 0.6985], ["Ga", 0.6164, 0.3581, 0.8374], ["Hf", 0.4485, 0.3418, 0.7259], ["Ga", 0.0508, 0.2036, 0.8696], ["O", 0.01, 0.0192, 0.6453], ["Hf", 0.5102, 0.8485, 0.6751], ["O", 0.1564, 0.343, 0.96], ["Hf", 0.6559, 0.1857, 0.9351], ["O", 0.8694, 0.121, 0.8536], ["Ga", 0.7027, 0.0282, 0.8754], ["O", 0.3543, 0.6643, 0.6496], ["O", 0.755, 0.8073, 0.8519], ["O", 0.7252, 0.733, 0.7893], ["O", 0.5938, 0.5316, 0.7188], ["O", 0.6566, 0.2965, 0.6465], ["O", 0.8031, 0.8634, 0.6928], ["O", 0.8694, 0.3511, 0.6984], ["O", 0.5, 0.6765, 0.6922], ["O", 0.8617, 0.1685, 0.6461], ["O", 0.9527, 0.6305, 0.8001], ["O", 0.5463, 0.184, 0.8168], ["Hf", 0.1746, 0.1919, 0.9355], ["Hf", 0.1783, 0.7404, 0.8056], ["Ga", 0.8897, 0.9715, 0.8373], ["O", 0.2589, 0.317, 0.7455], ["O", 0.7642, 0.4383, 0.7513], ["O", 0.3308, 0.3333, 0.6889], ["Hf", 0.1292, 0.1591, 0.7777], ["O", 0.1521, 0.8187, 0.6475], ["Ga", 0.495, 0.7707, 0.8327], ["O", 0.6719, 0.4479, 0.803], ["O", 0.2937, 0.1404, 0.9626], ["O", 0.1872, 0.8025, 0.7637], ["O", 0.0532, 0.4702, 0.7488], ["O", 0.6694, 0.8751, 0.6462], ["O", 0.9197, 0.7038, 0.7422], ["O", 0.7995, 0.5386, 0.6906], ["Ga", 0.7585, 0.7787, 0.8906], ["Ga", 0.1401, 0.3734, 0.7314], ["O", 0.5376, 0.8896, 0.863], ["O", 0.9747, 0.2044, 0.7476], ["Hf", 0.3013, 0.9828, 0.9376], ["O", 0.921, 0.768, 0.9002], ["O", 0.8426, 0.6898, 0.648], ["O", 0.0892, 0.5355, 0.8274], ["O", 0.6539, 0.3244, 0.9642], ["Ga", 0.8398, 0.0451, 0.7204], ["O", 0.0467, 0.0344, 0.8611], ["Hf", 0.1209, 0.9077, 0.8757], ["O", 0.481, 0.0135, 0.9597], ["Hf", 0.1139, 0.8633, 0.7327], ["O", 0.8234, 0.3112, 0.7963], ["O", 0.5287, 0.509, 0.9598], ["O", 0.1916, 0.8225, 0.908], ["Hf", 0.3863, 0.4858, 0.8819], ["O", 0.5763, 0.6421, 0.9055], ["O", 0.3995, 0.9259, 0.7007], ["Ga", 0.7534, 0.9035, 0.782], ["O", 0.6794, 0.4007, 0.9109], ["O", 0.3291, 0.6821, 0.8089], ["O", 0.0715, 0.7014, 0.701], ["O", 0.7594, 0.1027, 0.9618], ["O", 0.1723, 0.3345, 0.6472], ["Ga", 0.6344, 0.2936, 0.7762], ["O", 0.4694, 0.2742, 0.7626], ["Ga", 0.5199, 0.6639, 0.9428], ["Hf", 0.1748, 0.1521, 0.6734], ["O", 0.6909, 0.1745, 0.8906], ["O", 0.1426, 0.8287, 0.962], ["O", 0.8345, 0.6349, 0.9576], ["O", 0.4966, 0.3689, 0.862], ["O", 0.3605, 0.9342, 0.808], ["O", 0.4503, 0.9568, 0.6463], ["O", 0.1719, 0.4531, 0.6954], ["O", 0.2651, 0.5235, 0.9062], ["Ga", 0.353, 0.5103, 0.6717], ["O", 0.4272, 0.5861, 0.8439], ["O", 0.2026, 0.3608, 0.8557], ["O", 0.0523, 0.2355, 0.9088], ["O", 0.9291, 0.0253, 0.7993], ["O", 0.526, 0.5334, 0.6508], ["O", 0.32, 0.0721, 0.8638], ["Ga", 0.8487, 0.9983, 0.6627], ["O", 0.5533, 0.2368, 0.7069], ["O", 0.5918, 0.1105, 0.7601], ["O", 0.9853, 0.1466, 0.6918], ["O", 0.3044, 0.1225, 0.6466], ["O", 0.7698, 0.9464, 0.9056], ["O", 0.3745, 0.6683, 0.9592], ["Ga", 0.3054, 0.966, 0.6682], ["Hf", 0.6802, 0.6536, 0.6836], ["Ga", 0.821, 0.3839, 0.8924], ["O", 0.9979, 0.506, 0.6477], ["Ga", 0.4218, 0.2237, 0.8883], ["O", 0.4653, 0.1334, 0.9155], ["Hf", 0.001, 0.3426, 0.6687], ["Ga", 0.9703, 0.3234, 0.7768], ["Hf", 0.0824, 0.43, 0.928], ["Ga", 0.344, 0.0774, 0.8242], ["Ga", 0.5552, 0.0746, 0.72]]}, "definitions": "The barrier for holes is the channel's valence edge less the insulator's, and that for electrons is the insulator's conduction edge less the channel's. By our own rule, the glass's valence edge passes over one filled level for every 20 anions, which in oxides usually puts it 0.2 to 0.7 eV under the highest, and with nitrogen can put it further. Its conduction edge passes over up to as many empty levels that are spread over fewer than ten atoms.", "run_times": ["r²SCAN and HSE06 on the channel's crystal (4 atoms): 11 s on 16 vCPUs (Intel Xeon).", "melt, quench and vibrations of the glass with PET-MAD, 6 runs (108 atoms): 5,828 to 6,264 s each on 4 vCPUs (AMD EPYC).", "r²SCAN relaxation of the glass in the DFT code, 6 runs (108 atoms): 236 to 1,474 s each on 16 vCPUs (AMD EPYC, Intel Xeon).", "levels of the glass in the DFT code, once with HSE06 and twice with dielectric-dependent PBE0, 6 runs (108 atoms): 441 to 980 s each on 16 vCPUs (AMD EPYC, Intel Xeon).", "melt and quench of the insulator on the channel with PET-MAD, 10 runs (293 atoms): 971 to 2,574 s each on 16 vCPUs (AMD EPYC, Intel Xeon).", "r²SCAN relaxation of the stack in the DFT code, 10 runs (383 atoms): 378 to 1,233 s each on 16 vCPUs (AMD EPYC, Intel Xeon)."]}